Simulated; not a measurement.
{"formula": "Ge", "space_group": "Fd-3m", "property": "point defect", "of": {"defect": "interstitial K"}, "method": {"name": "DD-RSH-CAM supercell at one k-point, with the atoms relaxed from where r²SCAN left them after a search in PBEsol, and corrected for its size, with r²SCAN's changes of energy in a larger supercell of 128 atoms", "program": "VASP 6.6.1, with our DFT code for the band gap and the permittivities, and pydefect 0.10.1 for the correction", "known_error": "This sort of defect wasn't checked systematically, but donors' levels deeper than 0.1 eV were 0.4 eV from measured ones on average, and anion vacancies' 0.2 eV; those tests had no larger supercell and no relaxation in the hybrid. This method failed a later check on impurities in Ge, which was that check's only host with a gap under 1 eV. It missed 3 of 7 measured levels, and we allowed at most a fifth. With each missed one put at a band edge, it was off by 30% of the gap on average, and a guess of mid-gap by 38%. That leaves out 23 more, which it hadn't settled or hadn't been run for."}, "notes": ["A shallow level's depth isn't the hybrid's own, since the model takes its mass and permittivity from the study in r²SCAN."], "caution": "Some of these results are doubtful; see the notes after them.", "structure": {"origin_choice": 2, "cell": {"a": 5.673}, "sites": [["Ge", "8a", 0.125, 0.125, 0.125]], "relaxed_in": "r²SCAN", "starting_structure": "a measured one from the Crystallography Open Database"}, "values": {"host_band_gap_eV": 0.69, "stable_charges": [1, 0], "transition_levels": [{"charges": "+1/0", "above_valence_band_eV": 0.69, "below_conduction_band_eV": 0.0, "kind": "shallow donor"}]}, "ground_state": {"method": "r²SCAN", "program": "our DFT code", "energy_above_hull_meV_per_atom": 0, "magnetic_order": "none"}, "notes_on_the_results": {"notes": ["Charges from +1 to −1 were calculated, in a supercell of 54 atoms whose images lie 12.0 Å apart. There, at one mean-value k-point, away from Γ, VASP relaxed five defect structures with PBEsol, and then, with r²SCAN, the best at each charge that the defect held. A relaxation stops, often at its first step in the second functional, once it is predicted to gain under 4 meV more in the first or 8 meV in the second, and that gain is counted. One that runs out of steps may have up to 50 meV left. The size correction (after Kumagai and Oba) uses a static permittivity of 17.5. Across a direct gap of only 0.37 eV that permittivity may be too large, and so the correction too small.", "VASP then relaxed the perfect cell and two of the defect's structures in DD-RSH-CAM, on the same lattice. The perfect cell's atoms hardly moved. The valence-band top is the perfect cell's highest level, moved by r²SCAN's step from its k-point to the true top, and the gap of 0.7 eV is DD-RSH-CAM's by our DFT code. DD-RSH-CAM's share of exact exchange falls from 100% at short range to 6% at long range, which is the inverse of the crystal's electronic permittivity, and is half way between at 0.4 Å.", "With r²SCAN, VASP also relaxed the states that are stable or nearly so in a larger supercell, of 128 atoms whose images lie 16.0 Å apart, and corrected them likewise. That changed their energies by −0.12 eV at +1. DD-RSH-CAM wasn't run in that cell, and its energies at those charges are given the same changes.", "As the Fermi level rises through the gap, the defect's charge goes from +1 to 0. (+1/0) is shallow: no deeper state of its electron was found, and a hydrogen-like model with a calculated band mass of 0.048 free-electron masses binds it by under 0.01 eV. No negative state was found to be stable in the gap.", "Counting from the valence-band top, the study from r²SCAN's energies, in HSE06's gap of 0.8 eV, has (+1/0) shallow, under 0.01 eV from the conduction-band bottom by a hydrogen-like model.", "At a charge of +1, it has 10 Ge at 2.66 to 2.95 Å.", "In DD-RSH-CAM some of the charge is in a band at a charge of 0, so that state is left out.", "The defect's own relaxation in DD-RSH-CAM gained 0.00 eV at +1.", "These further numbers aren't settled. A state at a charge of 0 isn't counted, since some of the charge is in a band. If it is counted, then by DD-RSH-CAM's own states, at +1 and 0, (+1/0) lies 0.55 eV inside the conduction band. The energy of so spread an electron depends on the cell. At its one k-point, the perfect crystal's lowest empty level lies 0.71 eV above the conduction-band bottom, and the electron gains up to 0.10 eV by exchange with itself.", "Only its likeliest places were calculated, so a lower one may have been missed. With so narrow a gap in r²SCAN the bands are far from parabolic, so the band mass is rough, and so is a shallow level's depth. Only the nearest neighbours are listed, so longer bonds may be left out.", "The functionals r²SCAN, HSE06 and DD-RSH-CAM agree that this defect can turn positive (a donor level), and that it is stable at a charge of +1 and 0. A level counts here however deep it is, and needn't dope the crystal. The one level that can be compared is (+1/0): r²SCAN, HSE06 and DD-RSH-CAM make it shallow by the same hydrogen-like model, and differ by 1% of the gap. These results aren't independent: each hybrid starts from r²SCAN's structures and spins and tries no other charge, and r²SCAN takes HSE06's band edges.", "Across a series of dopants between the atoms in this crystal, r²SCAN, HSE06 and DD-RSH-CAM mostly agree on the trend of the levels that all three give as values. Among 8 dopants, 22 pairs of those levels have the same charges and lie at least 5% of the gap apart in some functional, and all three put 20 of these pairs in the same order. That leaves out any level that one of them doesn't settle, on which they may agree less. On whether a dopant can turn positive, negative, both or neither anywhere in the gap, they agree for 12 of the 14 whose stable charges all three give.", "The remaining notes are on the crystal's structure and ground state.", "In r²SCAN, a gap as narrow as this crystal's is often half the real one, or less."]}, "run_times": {"this_property": ["Our DFT code, r²SCAN DFPT permittivity and Born charges with their ground state (2 atoms, 9×9×9 k-mesh, further k-points of its own for the field's response): 17 s on 4 vCPUs (Intel Xeon).", "Our DFT code, RPA@r²SCAN dielectric matrix at one q-point with its ground state (2 atoms, 2×2×2 k-mesh, 410 empty bands, 150 eV screening cutoff): 4 s on 4 vCPUs (Intel Xeon).", "Our DFT code, DD-RSH-CAM single point (2 atoms, 7×7×7 k-mesh): 5 s on 16 vCPUs (AMD EPYC).", "Our DFT code, DD-RSH-CAM's screened stand-in single point with band energies (2 atoms, 7×7×7 k-mesh, bands at 3 k-points): 13 s on 16 vCPUs (AMD EPYC).", "Our DFT code, r²SCAN single point (2 atoms, 6×6×6 k-mesh): 4 s on 4 vCPUs (Intel Xeon).", "Our DFT code, HSE06 single point with band energies (2 atoms, 7×7×7 k-mesh, bands at 3 k-points): 10 s on 16 vCPUs (AMD EPYC).", "Our DFT code, r²SCAN single point with band energies (2 atoms, 7×7×7 k-mesh, bands at 4 k-points): 5 s on 4 vCPUs (Intel Xeon).", "Our DFT code, r²SCAN DFPT Γ-point phonons, permittivity and Born charges with their ground state (2 atoms, 9×9×9 k-mesh, further k-points of its own for the field's response): 20 s on 4 vCPUs (Intel Xeon).", "pydefect, finite-size charge corrections, 7 runs: 2 to 3 s each on 4 vCPUs, summing to 15 s.", "Its runs, timed or not, include those on the perfect crystal, and the semilocal search for the defect's structures."]}}